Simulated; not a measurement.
{"fragment": "SiH3", "formula": "SiH3", "covered_by": "Br*, 10 in the cell, or 6.5 a nm²", "face": "NbSi₂(10-12)", "about": "Part of a network of reactions for the thermal atomic layer deposition of NbSi2 on itself. The slab was cut from the crystal at rev-vdW-DF2's lattice (a = 4.810, c = 6.607 Å), and is 7.6 Å thick, with its lowest 52% of atoms held and Si outermost. In rev-vdW-DF2 it had the lowest surface energy, by only 1 to 3%, of 24 endings of 6 low-index faces that aren't polar, each in its smallest cell, at chemical potentials midway between those of the film's equilibria with its two neighbouring solids. In rev-vdW-DF2's tests of this slab with Cl, CO and an adatom, a finer k-mesh than the energies' moved an energy of adsorption by up to 0.006 eV (0.5%), a wider cell (where the site was the same) by 0.01 eV (1.0%), and more held layers by 0.03 eV (2.5%), where the percentages are of those energies' mean size.", "method": "Plane-wave PAW DFT in our DFT code. rev-vdW-DF2 made the structures and vibrations, from starts that learned potentials proposed, and r²SCAN+rVV10, optB88-vdW and RPBE are single points on those structures. optB88-vdW is close kin to rev-vdW-DF2, so their agreement shows little. RPBE has no dispersion, so it binds large fragments too weakly, to the slab and to each other. A star marks what is adsorbed. Energies are electronic, with no zero-point energy unless they say so. PET-MAD ran with D3 dispersion. The slab is Nb27Si60, with its lowest 45 atoms held, in a cell of 1.53 nm² by 22.5 Å, with a dipole correction. Its k-mesh is 2×2 shifted for structures and 3×3 shifted for energies, which are extrapolated from a Gaussian smearing of 0.2 eV. Each energy had a search for lower electronic states. rev-vdW-DF2's also tested for a magnet, and the other methods have spin only where it found one. In a bond or a structure the slab's atoms are marked (s) and the layer's (l), and z is from the slab's highest atom under the layer alone. Atoms count as bonded within 1.22 times the sum of their covalent radii plus 0.1 Å, and hollows of different stacking aren't told apart. Wavenumbers are with the slab held still, so by the reduced mass the stretch of a bond to one of its atoms is too low, by up to about half where that atom is much the lighter. The layer is held still too, so the stretch of a heavy atom's bond to one of its light atoms can be several times too low. The layer's copies are spectators, and whatever the equation names is added to them. Every structure has that same count, which stay whole on the slab but are arranged anew, and its energy is taken against the layer alone, as its own search arranged it, which needn't be the lowest way. What is added can squeeze the spectators into the rest of a small cell, which can cost more than on a wide face at this coverage. Only a metal atom that is added, bare or in a complex, may bond to spectators, and not if one of its ligands is their like. Any other bond to one counts as another species, and so as another step. Whether such a layer would form, or last at a process's temperature, isn't tested here.", "the_layer_alone_in_rev-vdW-DF2": {"copies_by_their_bonds": {"Br to 1 Nb and 1 Si": 6, "Br to 1 Si": 3, "Br to 1 Nb and 2 Si": 1}, "it_rebuilds_the_face": "It moves atoms of the slab by up to about 1.2 Å."}, "known_errors": ["Against 9 binding energies of H, O and small molecules on Ru, Rh and Ir, derived from measurements, the mean absolute error was 0.33 eV (29% of the mean size) in rev-vdW-DF2, 0.49 (43%) in r²SCAN+rVV10, 0.33 (29%) in optB88-vdW and 0.29 (25%) in RPBE. In rev-vdW-DF2, all of them were too strong. RPBE's error is mostly that of NH₃ and two alkanes, which it binds too weakly or not at all. In rev-vdW-DF2, 7 differences between them of over 0.2 eV (0.61 on average) were 25% off, and 100% had the right sign. So rev-vdW-DF2 missed our pass mark (0.2 eV and 25%, with differences under 50% off and 85% right in sign). Trends between faces are barely tested. No measured case had a halogen, a precursor or a large ligand, or was on Mo or a compound.", "That check is of clean faces. Among spectators only two values were checked, water's binding among O on Ru and CO's barrier to burning among O on Rh (with 0.44 of a layer, against the measured 0.5), and the mean absolute error was 0.18 eV (20% of the mean size) in rev-vdW-DF2, 0.33 (37%) in r²SCAN+rVV10, 0.18 (21%) in optB88-vdW and 0.27 (30%) in RPBE. These are too few for a pass.", "A lower arrangement may exist. A fragment that is no step's reactant has seldom had such a start.", "Of 161 random states and tops on covered faces, a search twice as long from another seed found one lower by over 0.1 eV for 29 (18%), by 1.12 eV at most, and only a higher one for 25. It found one for 1 of the 2 that had none.", "In 14 random cases with no spin in the narrower cells, VASP's r²SCAN+rVV10 gave the saddles' heights over their two ends within 0.008 eV of this program's on average (1.0% of their mean size), and 0.04 eV at worst."], "search": "The learned potential PET-MAD relaxed 118 starts, and then 64 changes to the lowest. Some were set aside, as it bonded to a spectator (12 starts); a spectator rose out of contact with the slab (6 starts); it broke up (1 start). Another learned potential relaxed the lowest again. DFT relaxed 5 of the proposed structures.", "reaction": "SiH4(g) → SiH3* + 0.5 H2(g)", "its_energy_eV": {"covered": {"rev-vdW-DF2": -0.26, "r²SCAN+rVV10": -0.2, "optB88-vdW": -0.12, "RPBE": 0.5, "range": "0.76 eV, 281% of their mean size (0.14 eV without RPBE)", "signs": "differ, but only by RPBE's"}, "clean": {"rev-vdW-DF2": -0.91, "r²SCAN+rVV10": -0.98, "optB88-vdW": -0.85, "RPBE": -0.4}}, "rise_from_the_clean_face_eV": {"rev-vdW-DF2": 0.65, "r²SCAN+rVV10": 0.78, "optB88-vdW": 0.73, "RPBE": 0.91, "range": "0.26 eV, 34% of their mean size (0.13 eV without RPBE)", "signs": "agree"}, "in_rev-vdW-DF2": {"bonded": "Si to 2 Nb and 1 Si; H to 1 Nb", "bonded_on_the_clean_face": "Si to 1 Nb and 1 Si; H to 1 Nb", "bonds_to_the_slab_Å": {"Si1–Nb(s)": [2.71, 2.73], "Si1–Si(s)": [2.78], "H3–Nb(s)": [1.92]}, "own_bonds_Å": {"Si1–H2": 1.5, "Si1–H3": 1.67, "Si1–H4": 1.51}, "bader_charge_e": -0.3, "bader_charges_e": {"Si1": 1.52, "H2": -0.61, "H3": -0.57, "H4": -0.63}, "work_function_eV": {"the_layer_alone": 4.99, "with_it": 5.12}, "wavenumbers_cm-1": "138 182 258 418 484 622 630 931 1265 1391 2033 2126", "to_the_nearest_spectators_Å": ["H4–Br(l) 3.09", "H3–Br(l) 3.41", "Si1–Br(l) 3.48"], "structure_Å": "Si1 0.00 0.00 0.45; H2 -0.64 -0.74 1.58; H3 1.27 -1.08 0.44; H4 0.56 1.24 1.11; Nb(s) -1.47 0.00 -1.85; Nb(s) 1.53 -1.16 -1.46; Si(s) -0.83 -2.29 -0.89; Br(l) -0.52 3.92 2.19; Br(l) 1.62 -4.34 1.35; Br(l) -2.91 1.02 2.07"}, "notes_on_the_results": {"doubts": ["SiH3*, with the layer, moves an atom of the slab by about 1.22 Å, so it doesn't simply lie on the face as that was cut."]}, "run_times": ["a search for a fragment's layers with the learned potential PET-MAD (109 atoms): 3,248 s on 16 vCPUs (AMD EPYC).", "anneals by molecular dynamics, and relaxations with a learned potential, and not DFT (97 atoms): 101 s on one shared H100.", "relaxations with a learned potential, and not DFT, 2 runs (97 to 101 atoms): 1 to 2 s each on one shared H100.", "rev-vdW-DF2 relaxation of a slab in our DFT code, 9 runs (97 to 101 atoms): 61 to 143 s each on 16 vCPUs (AMD EPYC).", "rev-vdW-DF2 single point on a slab in our DFT code, with a search for lower electronic states, 4 runs (97 to 101 atoms): 21 to 302 s each on 16 vCPUs (AMD EPYC, Intel Xeon).", "a search for a fragment's poses with the learned potential PET-MAD (91 atoms): 97 s on 16 vCPUs (AMD EPYC).", "a search for a fragment's poses among spectators with the learned potential PET-MAD (101 atoms): 453 s on 16 vCPUs (AMD EPYC).", "r²SCAN+rVV10 single point on a slab in our DFT code, with a search for lower electronic states, 2 runs (97 to 101 atoms): 127 to 357 s each on 16 vCPUs (AMD EPYC, Intel Xeon).", "optB88-vdW single point on a slab in our DFT code, with a search for lower electronic states, 2 runs (97 to 101 atoms): 37 to 63 s each on 16 vCPUs (AMD EPYC).", "RPBE single point on a slab in our DFT code, with a search for lower electronic states, 2 runs (97 to 101 atoms): 30 to 31 s each on 16 vCPUs (AMD EPYC).", "rev-vdW-DF2 force constants of an adsorbate by finite differences in our DFT code (101 atoms): 287 s on 16 vCPUs (AMD EPYC)."]}